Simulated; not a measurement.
{"formula": "Rb2HgPdBr6", "space_group": "I4/mmm", "property": "relaxed structure and formation energy", "method": {"name": "r²SCAN+rVV10", "program": "dft"}, "notes": ["A learned potential took the relaxation's first steps, and DFT finished it. No distortion of lower symmetry was looked for, except any that an order of spins or orbitals brings, so the crystal may be unstable against one.", "The values with spin–orbit coupling rest on a further run, with no atom moved. All the others leave it out.", "The hull is built from a list of measured and predicted phases of these elements, in the same method. Most of those were relaxed by a learned potential and then loosely by DFT, which in a few left the potential's cell as it was.", "In our tests the cohesive energies of 22 transition metals missed by 0.4 eV per atom on average, and a compound carries its elements' errors in proportion.", "A label such as Br1 counts that element's sites, in the structure's order.", "Our list of phases has no other structure of this formula, so none was compared."], "caution": "Some of these results are doubtful; see the notes after them.", "values": {"formation_energy_eV_per_atom": -1.095, "energy_above_hull_meV_per_atom": 19, "cohesive_energy_eV_per_atom": 2.67, "band_gap_eV": 0.75, "gap_is_direct": false, "least_direct_gap_eV": 0.92, "density_g_per_cm3": 4.93, "volume_Å3_per_atom": 32.27, "magnetic_order": "none", "formation_energy_with_spin_orbit_eV_per_atom": -1.092, "band_gap_with_spin_orbit_eV": 0.75, "least_direct_gap_with_spin_orbit_eV": 0.92, "dimensions_of_bonding": 3, "is_polar": false, "nearest_neighbours_Å": {"Pd–Br": 2.46, "Hg–Br": 2.51, "Rb–Br": 3.86}, "neighbours": {"Rb": "12 Br at 3.86 Å [RbBr₁₂ cuboctahedron]", "Hg": "6 Br (2 at 2.51 and 4 at 2.99 Å, the nearest two 180° apart)", "Pd": "6 Br (4 at 2.46 and 2 at 2.93 Å)", "Br1": "1 Hg at 2.51 Å, 1 Pd at 2.93 Å (Hg–Br–Pd 180°) and 4 Rb at 3.86 Å", "Br2": "1 Pd at 2.46 Å, 1 Hg at 2.99 Å (Pd–Br–Hg 180°) and 4 Rb at 3.86 Å"}, "lowest_mixture_of_other_formulas": [{"formula": "Rb2Hg2PdBr8", "space_group": "C2/m", "share_of_atoms": 0.557, "formation_energy_eV_per_atom": -0.995, "structure_is_from": "the Materials Project"}, {"formula": "RbPdBr3", "space_group": "Pm-3m", "share_of_atoms": 0.286, "formation_energy_eV_per_atom": -1.071, "structure_is_from": "the Materials Project"}, {"formula": "Rb4HgBr6", "space_group": "R-3c", "share_of_atoms": 0.157, "formation_energy_eV_per_atom": -1.616, "structure_is_by_analogy": true}], "energy_above_that_mixture_meV_per_atom": 19}, "structure": {"cell": {"a": 7.708, "c": 10.863}, "sites": [["Rb", "4d", 0, 0.5, 0.25], ["Hg", "2a", 0, 0, 0], ["Pd", "2b", 0, 0, 0.5], ["Br", "4e", 0, 0, 0.2307], ["Br", "8h", 0.274, 0.274, 0]], "relaxed_in": "r²SCAN+rVV10", "before_relaxation": {"source": "a calculated one, made by putting other elements into a structure from the Materials Project or the Crystallography Open Database and relaxing it with the learned potential PET-OMat", "space_group": "I4/mmm", "cell": {"a": 7.975, "c": 11.173}, "sites": [["Rb", "4d", 0, 0.5, 0.25], ["Hg", "2a", 0, 0, 0], ["Pd", "2b", 0, 0, 0.5], ["Br", "4e", 0, 0, 0.2259], ["Br", "8h", 0.2799, 0.2799, 0]]}}, "notes_on_the_results": {"notes": ["Through its 6 Br, Hg shares corners with 6 Pd. Through its 6 Br, Pd shares corners with 6 Hg. That count leaves out Rb.", "The formation energy is relative to bcc Rb, solid Hg, fcc Pd (ferromagnetic in r²SCAN+rVV10, unlike the real metal; the moments lower that metal by about 10 meV per Pd atom) and solid Br₂.", "No moments survive from a start with parallel spins.", "The band gap is indirect, from a point near k = (0.05, 0, 0.33) to the zone-boundary point k = (0.5, 0.5, 0.5). The least direct gap lies at the zone-boundary point k = (0.5, 0.5, 0.5). Here k is in the reciprocal axes of the conventional cell.", "In our tests on compounds of Rh, Ir, Pd, Pt or Au with oxygen or a halogen, so narrow a gap in r²SCAN+rVV10 was typically 45 to 65% narrower than HSE06's, which may itself be too wide."], "on_the_method": {"known_error": "On compounds with a large volume per atom in our tests, it missed measured formation enthalpies by 0.06 eV per atom and volumes by 1.7% on average. Its competing phases and elements may have used any of our builds. Put on one zero, their energies agreed within 0.13 meV per atom in nine of ten, but about one magnetic run in fifty ended in another state."}}, "run_times": {"relaxation_and_ground_state": ["The learned potential PET-MAD, first guess at the structure, which DFT may not use (10 atoms): 9 s on 4 vCPUs (AMD EPYC).", "r²SCAN+rVV10 single point, 2 runs (10 atoms): 8 s (75 k-points) and 18 s (3×3×3 k-mesh, spin-polarised) on 4 vCPUs (Intel Xeon).", "r²SCAN+rVV10 relaxation, 2 runs (10 atoms): 12 s (3×3×3 k-mesh, 7 steps) and 23 s (5×5×5 k-mesh, 3 steps) on 4 vCPUs.", "r²SCAN+rVV10 single point with band energies, 2 runs (10 atoms, 75 k-points): 10 s (bands at 37 k-points) and 17 s (bands at 61 k-points) on 4 vCPUs.", "r²SCAN+rVV10+SOC single point with band energies (10 atoms, 75 k-points, bands at 10 k-points): 39 s on 4 vCPUs (Intel Xeon Platinum 8375C).", "Together these used 9.1 vCPU-minutes."]}}